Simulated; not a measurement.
{"formula": "Mg5NpN5", "space_group": "C2/m", "property": "magnetic ground state among collinear orders", "method": {"name": "r²SCAN", "program": "dft", "known_error": "On compounds of Ce, Yb and the actinides in our tests, it told rightly whether a magnet has a net moment or is an antiferromagnet in 29 of 41, and gave moments to 30 of 43 that have no magnetic order."}, "notes": ["The moments are spins alone, and a site's is that within a sphere whose radius is about 0.4 of its atom's shortest bond.", "A label such as N2 counts that element's sites, in the structure's order.", "The values with spin–orbit coupling rest on a further run, with no atom moved and the spins started along c. All the others leave it out. A small change in an actinide's spin doesn't show that the coupling matters little.", "A partly filled 5f shell has several states in r²SCAN, and a calculation can end in one that is up to 0.1 eV per atom above the lowest, with another gap and another ranking of the magnetic orders.", "The moments on neptunium are the spins alone, without the orbital moment, which opposes the spin and is usually as large or larger. The real moments on neptunium, and their order, may be quite different, or they may vanish.", "The fillings of the 5f orbitals in these states weren't compared, so some of the difference between them may not be a coupling of the spins.", "r²SCAN puts the filled 5f levels of neptunium too high and the empty ones too low, so the real gap may be much wider than r²SCAN's.", "With spin–orbit coupling a gap in r²SCAN is usually too narrow, so it needn't be nearer the real one than the gap without."], "caution": "Some of these results are doubtful; see the notes after them.", "structure": {"cell": {"a": 10.067, "b": 4.451, "c": 6.254, "beta": 108.74}, "sites": [["Mg", "2a", 0, 0, 0], ["Mg", "4i", 0.312, 0, 0.1649], ["Mg", "4i", 0.3258, 0, 0.656], ["Np", "2c", 0, 0, 0.5], ["N", "2d", 0, 0.5, 0.5], ["N", "4i", 0.1535, 0, 0.3316], ["N", "4i", 0.1645, 0, 0.8252]], "relaxed_in": "r²SCAN", "starting_structure": "a calculated one from the Alexandria database"}, "values": {"magnetic_order": "antiferromagnetic", "kind_of_order_is_decided_in_this_method": true, "net_moment_μB_per_formula_unit": 0.0, "site_moments_μB": {"Np": [1.16, -1.16], "N2": [0.06, -0.06], "N3": [0.04, -0.04]}, "with_spin_orbit": {"sizes_of_spin_moments_μB": {"Np": 1.07}}, "without_it_on_the_same_k_points": {"sizes_of_spin_moments_μB": {"Np": 1.16}}, "list_of_orders": [{"order": "the ground state's order (spins opposed in all of the Np–Np pairs at 4.44 Å, half at 5.50 Å and all at 6.25 Å)", "energy_meV_per_magnetic_atom": -47}, {"order": "spins opposed in none of the Np–Np pairs at 4.44 Å, all at 5.50 Å and none at 6.25 Å", "energy_meV_per_magnetic_atom": -37}, {"order": "parallel spins on Np", "energy_meV_per_magnetic_atom": 0}, {"order": "spins opposed in none of the Np–Np pairs at 4.44 Å, none at 5.50 Å and all at 6.25 Å", "energy_meV_per_magnetic_atom": 7.3}]}, "ground_state": {"method": "r²SCAN", "program": "dft", "energy_above_hull_meV_per_atom": 44}, "notes_on_the_results": {"notes": ["By their coarse meshes of k-points, the list's energies can be several meV off.", "Spins are opposed in all of the Np–Np pairs at 4.45 Å and in half at 5.50 Å. The spins form alternating (1 1 −1) layers, 3.6 Å apart. The pairs that N bridges at over 140° are Np–N–Np at 4.45 Å (180°), all opposed.", "This is the lowest state found from eight collinear starts. The list's distances and energies, per Np, are from rougher runs with fewer k-points, on the structure relaxed from parallel spins. With the two compared states relaxed and with the full k-points, this state lies 47 meV per Np below the state whose large Np spins are parallel. The list leaves out further states, from +197 up. In the list, the states at 0 and +7.3 are metals."]}}